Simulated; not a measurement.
{"material": "amorphous Ni₅₇Fe₃₃B₁₀", "nominal_atomic_percent": {"B": 10.0, "Fe": 33.0, "Ni": 57.0}, "how_its_cells_were_made": "The learned potential PET-OMat-S 1.0 cooled 6 melts of about 100 atoms (starting temperature 2600 to 2800 K) at 74 to 210 K/ps, with its pressure corrected to DFT's, to 45% of their starting temperature, and then to 300 K in a few ps. VASP, in r²SCAN at one k-point, with collinear spin from a ferromagnetic start, then relaxed each glass's atoms and volume at 0 K. So fast a quench leaves more disorder than a real glass has, and the composition may really crystallise or unmix.", "cell": "Number 1 of 6. One cell's values scatter about the glass's.", "atoms_in_the_cell": {"B": 10, "Fe": 33, "Ni": 57}, "structure": {"method": "A learned potential's quench, relaxed in r²SCAN by VASP.", "cubic_cell_side_angstrom": 10.197, "positions_angstrom": {"B": [[4.78, 7.15, 9.61], [2.47, 2.34, 9.7], [7.66, 4.56, 9.98], [3.71, 5.94, 2.28], [8.69, 1.4, 8.56], [4.45, 2.83, 5.35], [5.73, 0.72, 1.18], [7.93, 7.71, 6.94], [2.66, 9.79, 1.06], [6.43, 7.17, 3.08]], "Fe": [[5.31, 5.35, 5.87], [5.85, 3.54, 3.8], [9.84, 2.78, 1.81], [3.64, 1.49, 1.08], [4.73, 9.48, 0.11], [9.89, 4.86, 8.69], [2.06, 4.33, 8.52], [0.39, 8.71, 3.77], [8.31, 9.35, 8.31], [7.61, 5.39, 4.03], [0.88, 6.59, 0.24], [1.28, 1.21, 0.84], [0.8, 5.5, 6.61], [8.17, 0.12, 4.05], [4.31, 9.63, 2.44], [9.53, 6.7, 5.1], [9.32, 4.05, 5.51], [3.16, 6.59, 6.14], [6.85, 9.59, 6.09], [5.73, 2.85, 1.3], [3.01, 4.12, 6.37], [0.83, 8.83, 8.98], [0.24, 0.39, 7.55], [8.74, 1.43, 6.08], [3.65, 8.34, 8.03], [8.05, 2.63, 3.83], [1.9, 2.82, 2.75], [7.22, 9.26, 1.7], [4.42, 7.06, 3.99], [3.64, 4.66, 4.08], [4.54, 0.78, 6.87], [2.52, 7.75, 2.38], [9.39, 0.32, 0.11]], "Ni": [[7.57, 6.58, 1.52], [6.1, 7.2, 7.65], [6.63, 8.09, 9.92], [9.73, 4.63, 3.24], [3.74, 3.97, 1.72], [9.06, 8.06, 0.21], [8.15, 5.68, 6.74], [6.45, 4.85, 8.03], [5.01, 3.14, 7.28], [5.79, 5.39, 0.08], [7.61, 4.04, 1.9], [8.52, 3.25, 7.7], [0.74, 0.27, 5.2], [6.04, 0.99, 3.11], [1.19, 8.06, 6.34], [5.76, 9.51, 8.17], [2.48, 10.01, 6.73], [0.74, 2.88, 6.65], [5.62, 5.4, 2.52], [2.76, 2.1, 7.76], [1.44, 3.85, 0.52], [9.13, 8.97, 5.88], [4.03, 2.18, 3.39], [6.79, 7.21, 5.31], [0.13, 2.23, 4.23], [7.94, 6.31, 9.16], [4.82, 1.37, 9.14], [6.04, 8.94, 3.9], [10.05, 6.86, 2.39], [4.23, 0.25, 4.68], [4.7, 8.49, 5.99], [1.76, 5.33, 2.32], [7.02, 3.7, 5.9], [1.38, 4.2, 4.64], [1.6, 6.57, 4.33], [6.88, 1.37, 7.59], [0.5, 2.28, 8.99], [6.17, 1.64, 5.33], [6.49, 3.03, 9.31], [4.2, 5.69, 8.21], [8.27, 7.97, 3.5], [7.0, 0.59, 9.83], [2.13, 0.33, 3.02], [1.92, 6.7, 8.32], [2.83, 8.1, 0.0], [3.24, 5.81, 0.29], [9.4, 5.07, 0.8], [2.7, 8.71, 4.6], [2.53, 1.98, 5.21], [2.63, 0.21, 9.22], [9.68, 7.27, 7.86], [4.07, 3.58, 9.57], [4.98, 7.41, 1.47], [9.88, 0.47, 2.55], [8.66, 2.81, 10.06], [7.82, 1.46, 1.7], [0.8, 8.98, 1.3]]}}, "density": {"method": "The volume that VASP's r²SCAN gave after the learned potential's quench.", "known_error": "Against 31 measured amorphous metals it was 3% high on average, and its root-mean-square error in a change was 9%.", "g_per_cm3": 8.29}}